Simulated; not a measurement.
{"formula": "LaAuGe2", "space_group": "Cmcm", "property": "relaxed structure and formation energy", "method": {"name": "r²SCAN", "program": "our DFT code", "known_error": "On alloys and other crystals with few anions or none in our tests, it missed measured formation enthalpies by 0.05 eV per atom and volumes by 1.5% on average. Its competing phases and elements may have used any of our builds. Put on one zero, their energies agreed within 0.13 meV per atom in nine of ten, but about one magnetic run in fifty ended in another state."}, "notes": ["A learned potential took the relaxation's first steps, and DFT finished it. No distortion of lower symmetry was looked for, except any that an order of spins or orbitals brings, so the crystal may be unstable against one.", "The values with spin–orbit coupling rest on a further run, with no atom moved. All the others leave it out. In our tests on six compounds, our DFT code and VASP differed by 0.01 eV per atom on average in the coupling's effect on the formation energy.", "The hull is built from a list of measured and predicted phases of these elements, in the same method. Most of those were relaxed by a learned potential and then loosely by DFT, which in a few left the potential's cell as it was.", "In our tests the cohesive energies of 22 transition metals missed by 0.4 eV per atom on average, and a compound carries its elements' errors in proportion.", "The states at the Fermi level are averaged over about 0.1 eV.", "A label such as Ge1 counts that element's sites, in the structure's order.", "The formation energy is relative to double hcp La, fcc Au and diamond Ge.", "Our list of phases has no other structure of this formula, so none was compared."], "structure": {"cell": {"a": 4.517, "b": 17.722, "c": 4.456}, "sites": [["La", "4c", 0, 0.1033, 0.25], ["Au", "4c", 0, 0.3259, 0.25], ["Ge", "4c", 0, 0.4676, 0.25], ["Ge", "4c", 0, 0.7522, 0.25]], "relaxed_in": "r²SCAN", "before_relaxation": {"source": "a guess, made by putting other elements into another crystal's structure, and relaxing or resizing it with learned potentials", "space_group": "Cmcm", "cell": {"a": 4.511, "b": 17.194, "c": 4.58}, "sites": [["La", "4c", 0, 0.1044, 0.25], ["Au", "4c", 0, 0.3233, 0.25], ["Ge", "4c", 0, 0.469, 0.25], ["Ge", "4c", 0, 0.7488, 0.25]]}}, "values": {"formation_energy_eV_per_atom": -0.698, "energy_above_hull_meV_per_atom": 35, "cohesive_energy_eV_per_atom": 4.48, "band_gap_eV": 0.0, "states_at_fermi_level_per_eV_per_atom": 0.3, "unenhanced_sommerfeld_coefficient_mJ_per_K2_per_mol_of_atoms": 0.7, "density_g_per_cm3": 8.96, "volume_Å3_per_atom": 22.29, "magnetic_order": "none", "formation_energy_with_spin_orbit_eV_per_atom": -0.716, "band_gap_with_spin_orbit_eV": 0.0, "states_at_fermi_level_with_spin_orbit_per_eV_per_atom": 0.3, "dimensions_of_bonding": 3, "is_polar": false, "nearest_neighbours_Å": {"Au–Ge": 2.51, "Ge–Ge": 2.51, "La–Ge": 3.3}, "neighbours": {"La": "10 Ge at 3.30 to 3.47 Å and 4 Au at 3.41 Å", "Au": "5 Ge (1 at 2.51, 2 at 2.61 and 2 at 2.62 Å) and 4 La at 3.41 Å", "Ge1": "2 Ge at 2.51 Å, 1 Au at 2.51 Å and 6 La (2 at 3.30 and 4 at 3.41 Å)", "Ge2": "4 Au (2 at 2.61 and 2 at 2.62 Å), 4 Ge at 3.17 Å and 4 La (2 at 3.39 and 2 at 3.47 Å)"}, "lowest_mixture_of_other_formulas": [{"formula": "LaAuGe", "space_group": "P6_3mc", "share_of_atoms": 0.75, "formation_energy_eV_per_atom": -0.977, "structure_is_from": "the Materials Project"}, {"formula": "Ge", "share_of_atoms": 0.25}], "energy_above_that_mixture_meV_per_atom": 35}, "notes_on_the_results": {"notes": ["The relaxed crystal is itself among the listed phases, one built by analogy with a form of LaCuGe₂.", "No lower state came from starting with parallel spins.", "Its electrons could fill whole bands, but these overlap the next by at least 1.00 eV."]}, "run_times": {"relaxation_and_ground_state": ["The learned potential PET-MAD, first guess at the structure, which DFT may not use (8 atoms): 10 s on 4 vCPUs (AMD EPYC).", "Our DFT code, r²SCAN single point, 5 runs (8 atoms): from 11 s (216 k-points, light settings) to 31 s (540 k-points) on 4 vCPUs (AMD EPYC), summing to 99 s.", "Our DFT code, r²SCAN relaxation, 2 runs (8 atoms): 11 s (216 k-points, 6 steps) and 25 s (540 k-points, 9 steps) on 16 vCPUs (AMD EPYC).", "Our DFT code, r²SCAN single point with band energies (8 atoms, 280 k-points, bands at 216 k-points): 12 s on 16 vCPUs (AMD EPYC).", "Our DFT code, r²SCAN single point with density of states (8 atoms, 100 k-points, 800-point k-mesh for the density of states): 24 s on 4 vCPUs (AMD EPYC).", "Our DFT code, r²SCAN+SOC single point with density of states (8 atoms, 100 k-points, 800-point k-mesh for the density of states): 23 s on 16 vCPUs (AMD EPYC).", "Together these used 28 vCPU-minutes."]}}